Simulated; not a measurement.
{"series": "The ions of TiHClₙ, in the gas", "what_changes": "the number of Cl ligands, n", "about": "These values are gathered from the members' own records, and the series may have further members that aren't given here. A pair of members is compared in the methods that have both. The methods disagree on it if two put it in opposite orders, each by more than any stated margin, and it's otherwise too close to tell if one is within that margin. Signs are counted likewise. A percentage is null where the mean size is within the margin. Agreement between methods doesn't show that they're right.", "quantities": [{"quantity": "the vertical ionisation energy, in eV", "methods_and_checks": ["Single points in PySCF, in a triple-zeta basis with diffuse functions (quadruple zeta for CCSD(T)), on ωB97X-D3(BJ) structures, with a shared spin–orbit shift and, unless the value is vertical, zero-point energy. A member may never have been made. The check that follows covers only the members that are marked as within it. On 24 measured vertical ionisation energies of transition metals' compounds (d⁰ and d¹⁰ halides and oxides, metallocenes and two carbonyls), ωB97M-V is off by a mean of 0.22 eV (2.3%), which passes the limit of 5% that was set beforehand, as do its trends."], "members": [{"member": "TiH", "ωB97M-V": 6.52, "PBE0-D3(BJ)": 6.71, "r²SCAN-D4": 6.87, "B2GP-PLYP-D3(BJ)": 6.53, "CCSD(T)": 6.57}, {"member": "TiHCl", "ωB97M-V": 8.1, "PBE0-D3(BJ)": 8.08, "r²SCAN-D4": 8.02, "B2GP-PLYP-D3(BJ)": 8.11, "CCSD(T)": 8.09}, {"member": "TiHCl2", "ωB97M-V": 9.29, "PBE0-D3(BJ)": 9.14, "r²SCAN-D4": 8.85, "B2GP-PLYP-D3(BJ)": 9.03, "CCSD(T)": 9.06}, {"member": "TiHCl3", "ωB97M-V": 11.96, "PBE0-D3(BJ)": 11.58, "r²SCAN-D4": 11.38, "B2GP-PLYP-D3(BJ)": 11.85, "CCSD(T)": 11.98}], "agreement": {"margin": 0.05, "all methods": {"on_each_member's_sign": {"agree": 4, "disagree": 0}, "on_each_pair's_order": {"agree": 6, "disagree": 0}}, "PBE0-D3(BJ) against ωB97M-V": {"on_each_member's_sign": {"agree": 4, "disagree": 0}, "on_each_pair's_order": {"agree": 6, "disagree": 0}, "mean_difference": -0.09, "mean_absolute_difference_as_percent_of_the_mean_size": 2.1, "mean_absolute_difference_in_changes_between_members_as_percent_of_their_mean_size": 10.5}, "r²SCAN-D4 against ωB97M-V": {"on_each_member's_sign": {"agree": 4, "disagree": 0}, "on_each_pair's_order": {"agree": 6, "disagree": 0}, "mean_difference": -0.187, "mean_absolute_difference_as_percent_of_the_mean_size": 4.0, "mean_absolute_difference_in_changes_between_members_as_percent_of_their_mean_size": 18.0}, "B2GP-PLYP-D3(BJ) against ωB97M-V": {"on_each_member's_sign": {"agree": 4, "disagree": 0}, "on_each_pair's_order": {"agree": 6, "disagree": 0}, "mean_difference": -0.0875, "mean_absolute_difference_as_percent_of_the_mean_size": 1.1, "mean_absolute_difference_in_changes_between_members_as_percent_of_their_mean_size": 5.3}, "CCSD(T) against ωB97M-V": {"on_each_member's_sign": {"agree": 4, "disagree": 0}, "on_each_pair's_order": {"agree": 6, "disagree": 0}, "mean_difference": -0.0425, "mean_absolute_difference_as_percent_of_the_mean_size": 0.9, "mean_absolute_difference_in_changes_between_members_as_percent_of_their_mean_size": 5.0}}}, {"quantity": "the adiabatic ionisation energy, in eV", "methods_and_checks": ["Single points in PySCF, in a triple-zeta basis with diffuse functions (quadruple zeta for CCSD(T)), on ωB97X-D3(BJ) structures, with a shared spin–orbit shift and, unless the value is vertical, zero-point energy. A member may never have been made. Each ion has the lowest form that any start reached. Other isomers weren't searched for, and may lie lower. The check that follows covers only the members that are marked as within it. On 23 measured adiabatic ionisation energies of transition metals' compounds (small oxides, carbonyls, Cp compounds and three monofluorides), ωB97M-V is off by a mean of 0.22 eV (2.9%), which passes the limit of 5% that was set beforehand, as do its trends."], "members": [{"member": "TiH", "ωB97M-V": 6.5, "PBE0-D3(BJ)": 6.7, "r²SCAN-D4": 6.85, "B2GP-PLYP-D3(BJ)": 6.52, "CCSD(T)": 6.56}, {"member": "TiHCl", "ωB97M-V": 7.81, "PBE0-D3(BJ)": 7.79, "r²SCAN-D4": 7.73, "B2GP-PLYP-D3(BJ)": 7.82, "CCSD(T)": 7.78}, {"member": "TiHCl2", "note": "The triplet of TiHCl2⁺ lies too close to its singlet to be sure of its spin.", "ωB97M-V": 8.83, "PBE0-D3(BJ)": 8.69, "r²SCAN-D4": 8.43, "B2GP-PLYP-D3(BJ)": 8.57, "CCSD(T)": 8.56}, {"member": "TiHCl3", "note": "TiHCl3⁺ has 1 stretched or broken Ti–H bond (2.97 Å) and 1 new Cl–H contact at a bonding distance (1.29 Å). So this value isn't comparable with an intact ion's.", "ωB97M-V": 8.94, "PBE0-D3(BJ)": 8.97, "r²SCAN-D4": 9.29, "B2GP-PLYP-D3(BJ)": 9.19, "CCSD(T)": 9.28}], "agreement": {"margin": 0.05, "all methods": {"on_each_member's_sign": {"agree": 4, "disagree": 0}, "on_each_pair's_order": {"agree": 6, "disagree": 0}}, "PBE0-D3(BJ) against ωB97M-V": {"on_each_member's_sign": {"agree": 4, "disagree": 0}, "on_each_pair's_order": {"agree": 6, "disagree": 0}, "mean_difference": 0.0175, "mean_absolute_difference_as_percent_of_the_mean_size": 1.2, "mean_absolute_difference_in_changes_between_members_as_percent_of_their_mean_size": 12.8}, "r²SCAN-D4 against ωB97M-V": {"on_each_member's_sign": {"agree": 4, "disagree": 0}, "on_each_pair's_order": {"agree": 6, "disagree": 0}, "mean_difference": 0.055, "mean_absolute_difference_as_percent_of_the_mean_size": 3.7, "mean_absolute_difference_in_changes_between_members_as_percent_of_their_mean_size": 32.1}, "B2GP-PLYP-D3(BJ) against ωB97M-V": {"on_each_member's_sign": {"agree": 4, "disagree": 0}, "on_each_pair's_order": {"agree": 6, "disagree": 0}, "mean_difference": 0.005, "mean_absolute_difference_as_percent_of_the_mean_size": 1.7, "mean_absolute_difference_in_changes_between_members_as_percent_of_their_mean_size": 18.5}, "CCSD(T) against ωB97M-V": {"on_each_member's_sign": {"agree": 4, "disagree": 0}, "on_each_pair's_order": {"agree": 6, "disagree": 0}, "mean_difference": 0.025, "mean_absolute_difference_as_percent_of_the_mean_size": 2.2, "mean_absolute_difference_in_changes_between_members_as_percent_of_their_mean_size": 23.0}}}, {"quantity": "the adiabatic electron affinity, in eV", "methods_and_checks": ["Single points in PySCF, in a triple-zeta basis with diffuse functions (quadruple zeta for CCSD(T)), on ωB97X-D3(BJ) structures, with a shared spin–orbit shift and, unless the value is vertical, zero-point energy. A member may never have been made. Each ion has the lowest form that any start reached. Other isomers weren't searched for, and may lie lower. The check that follows covers only the members that are marked as within it. On 36 measured adiabatic electron affinities of transition metals' compounds (mostly oxides and carbonyls, with only two halides), ωB97M-V is off by a mean of 0.20 eV (9.8%), which passes the limit of 12% that was set beforehand, as do its trends."], "members": [{"member": "TiH", "note": "It's within the check.", "ωB97M-V": 0.67, "PBE0-D3(BJ)": 0.57, "r²SCAN-D4": 0.54, "B2GP-PLYP-D3(BJ)": 0.63, "CCSD(T)": 0.83}, {"member": "TiHCl", "note": "The methods disagree on the spin of TiHCl⁻: the doublet is lower in ωB97M-V, by up to 0.10 eV. The relaxed TiHCl⁻ is taken as the quartet in every method.", "PBE0-D3(BJ)": 1.01, "r²SCAN-D4": 1.09, "B2GP-PLYP-D3(BJ)": 0.83}, {"member": "TiHCl2", "ωB97M-V": 1.9, "PBE0-D3(BJ)": 1.81, "r²SCAN-D4": 1.7, "B2GP-PLYP-D3(BJ)": 1.74, "CCSD(T)": 1.72}, {"member": "TiHCl3", "ωB97M-V": 2.7, "PBE0-D3(BJ)": 2.51, "r²SCAN-D4": 2.2, "B2GP-PLYP-D3(BJ)": 2.37, "CCSD(T)": 2.4}]}, {"quantity": "the peak of the total cross section for ionisation by electrons, in Å²", "methods_and_checks": ["The binary-encounter-Bethe (BEB) model, on PySCF's Hartree–Fock orbitals with its threshold moved to DFT's ionisation energy, or on G₀W₀'s levels from ωB97X-D3(BJ). Both have core potentials beyond Ne. On 1 measured peak cross section of a transition metal's compound, BEB on Hartree–Fock's levels is off by 0.30 Å² (2.0%), but that is too few to judge."], "members": [{"member": "TiH", "BEB on Hartree–Fock's levels": 5.54, "BEB on G₀W₀'s levels": 6.07}, {"member": "TiHCl", "BEB on Hartree–Fock's levels": 7.63, "BEB on G₀W₀'s levels": 8.48}, {"member": "TiHCl2", "BEB on Hartree–Fock's levels": 9.8, "BEB on G₀W₀'s levels": 10.8}, {"member": "TiHCl3", "BEB on Hartree–Fock's levels": 12.1, "BEB on G₀W₀'s levels": 13.7}], "agreement": {"BEB on G₀W₀'s levels against BEB on Hartree–Fock's levels": {"on_each_member's_sign": {"agree": 4, "disagree": 0}, "on_each_pair's_order": {"agree": 6, "disagree": 0}, "mean_difference": 0.995, "mean_absolute_difference_as_percent_of_the_mean_size": 11.3, "mean_absolute_difference_in_changes_between_members_as_percent_of_their_mean_size": 15.4}}}, {"quantity": "the mean static electronic polarisability, in Å³", "methods_and_checks": ["ωB97M-V without its VV10 term, in PySCF, with all electrons in x2c-TZVPPall and diffuse functions. The polarisability is the electronic part alone, from the dipole in small static fields. The check that follows covers only the members that are marked as within it. On 16 measured polarisabilities (of hydrides, halides, three metallocenes and OsO4), ωB97M-V is off by a mean of 0.31 Å³ (3.6%), which passes the limit of 6% that was set beforehand, as do its trends."], "members": [{"member": "TiH", "ωB97M-V": 15.3}, {"member": "TiHCl", "ωB97M-V": 9.46}, {"member": "TiHCl2", "ωB97M-V": 10.0}, {"member": "TiHCl3", "ωB97M-V": 11.9}]}]}